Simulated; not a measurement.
{"material": "amorphous Sn₈₀Ge₂₀ oxide", "nominal_atomic_percent": {"Ge": 6.67, "O": 66.67, "Sn": 26.67}, "how_its_cells_were_made": "The learned potential PET-MAD-S 1.6 cooled 6 melts of about 102 atoms (starting temperature 3300 to 3800 K) at 72 to 84 K/ps, with its pressure corrected to DFT's, to 45% of their starting temperature, and then to 300 K in a few ps. VASP, in r²SCAN+rVV10 without spin, then relaxed each glass's atoms and volume at 0 K. Springs kept the hot anions from pairing. So fast a quench leaves more disorder than a real glass has, and the composition may really crystallise or unmix.", "cells": 6, "density": {"method": "The volume that VASP's r²SCAN+rVV10 gave after the learned potential's quench.", "known_error": "It was 4% from the measured density (root mean square) in 45 oxide glasses and dense films.", "g_per_cm3": 6.23}, "thermal_conductivity": {"method": "Calculated by the harmonic theory of Allen and Feldman, in r²SCAN+rVV10 without spin, by our plane-wave PAW DFT code. That relaxed each cell's atoms again at its volume, to 0.003 eV/Å, and found its force constants by perturbation theory, at 500 eV and Γ. They were interpolated to 4×4×4 wavevectors, with the long-ranged forces of the Born charges. A mode's diffusivity sums its couplings to the others by the heat flux, and we gave that sum's delta function a Gaussian's standard deviation of 1.1 meV, which is four spacings of the lower half of the modes. The modes have Bose–Einstein statistics, and the structure is frozen at every temperature. Anharmonicity, the long free paths of sound waves, any electrons' heat and a film's interfaces are left out.", "known_error": "It usually reads low, and it failed its check on films. For about 55 bulk oxide glasses at room temperature, it gave a median 0.8 of the measured value, and 0.65 to 1.1 for eight in ten. About a quarter of those were measured as diffusivities, which we multiplied by our own heat capacities. For 19 oxide and nitride films the median was 0.8 too, but that range was 0.5 to 1.6, and it predicted the changes between one laboratory's films no better than assuming none. In–Zn and In–Ga–Zn oxides read 0.45 to 0.75, and no oxide of Hf or Zr could be checked. Other temperatures are nearly unchecked, and the cold values can be much lower still, as Si₃N₄'s was at 100 K.", "numerical_tests": "In tests on three to fourteen oxide cells each, other k-points, a higher cutoff or HSE06 moved the value at 300 K by under 2%. Twice the atoms moved Al₂O₃'s by 2%, and SiO₂'s by −1 ± 8%. VASP's force constants, with our own sum, agreed within 3% in two cells.", "at_300_k_w_per_m_k": 0.782, "its_standard_error_over_the_cells": 0.01, "by_cell_at_300_k_w_per_m_k": {"1": 0.783, "2": 0.805, "3": 0.763, "4": 0.747, "5": 0.82, "6": 0.776}, "thermal_diffusivity_at_300_k_mm2_per_s": 0.321, "by_temperature_w_per_m_k": {"100 K": 0.424, "150 K": 0.566, "200 K": 0.665, "250 K": 0.734, "300 K": 0.782, "400 K": 0.843, "500 K": 0.876, "600 K": 0.896}}, "minimum_thermal_conductivity": {"method": "Cahill and Pohl's formula, for comparison, with the speeds of sound from Voigt's averages of VASP's r²SCAN+rVV10 elastic constants. For those a learned potential proposed how the ions follow a strain.", "known_error": "For about 75 oxides and nitrides, the value at 300 K was a median 1.0 times the measured one, and 0.7 to 1.6 for eight in ten. Such cells' Young's moduli average about a fifth under the measured ones, so the speeds are probably a tenth low.", "longitudinal_and_transverse_speeds_km_per_s": [5.12, 2.63], "at_300_k_w_per_m_k": 0.95, "at_high_temperature_w_per_m_k": 1.1}, "thermodynamics": {"method": "Our harmonic sums over the same r²SCAN+rVV10 modes of our DFT code, at constant volume.", "known_error": "They weren't checked against measurements. They leave out anharmonicity, expansion, the glass transition and the configurational entropy.", "heat_capacity_j_per_g_k": {"100 K": 0.161, "150 K": 0.242, "200 K": 0.306, "250 K": 0.355, "300 K": 0.392, "400 K": 0.44, "500 K": 0.467, "600 K": 0.484}, "vibrational_entropy_at_300_k_j_per_k_and_mole_of_atoms": 19.2, "zero_point_energy_mev_per_atom": 71.2}, "vibrations": {"method": "Our sums over the same harmonic r²SCAN+rVV10 modes and Allen–Feldman diffusivities of our DFT code, with the cells pooled. A participation ratio is 1 where all atoms share a mode's energy equally.", "known_error": "They weren't checked against measurements. In four cells of various glasses, VASP's wavenumbers agreed within about 5 cm⁻¹ (root mean square). So small a cell describes the lowest band poorly, and overstates a localised mode's participation ratio.", "columns": ["per cent of the modes", "their mean diffusivity in mm²/s", "per cent of the conductivity at 300 K", "their mean participation ratio at Γ", "per cent of the infrared intensity at Γ, by the Born charges of every cell"], "by_wavenumber_per_cm": {"0 to 50": [1.5, 0.98, 6.0, 0.15, 0.2], "50 to 100": [6.6, 0.549, 15.1, 0.25, 1.2], "100 to 150": [9.5, 0.44, 17.1, 0.31, 2.2], "150 to 200": [9.5, 0.389, 14.7, 0.37, 3.7], "200 to 250": [9.4, 0.318, 11.4, 0.4, 6.0], "250 to 300": [8.0, 0.261, 7.7, 0.38, 7.2], "300 to 350": [6.6, 0.228, 5.2, 0.34, 8.9], "350 to 400": [5.5, 0.194, 3.5, 0.27, 6.9], "400 to 450": [5.6, 0.203, 3.4, 0.26, 7.7], "450 to 500": [6.1, 0.243, 4.2, 0.27, 11.2], "500 to 550": [6.1, 0.244, 3.8, 0.25, 10.6], "550 to 600": [5.1, 0.235, 2.8, 0.24, 9.1], "600 to 650": [4.3, 0.21, 1.9, 0.19, 6.5], "650 to 700": [4.1, 0.193, 1.5, 0.18, 5.7], "700 to 750": [3.9, 0.139, 0.9, 0.14, 3.7], "750 to 800": [4.0, 0.097, 0.6, 0.1, 3.9], "800 to 850": [2.3, 0.068, 0.2, 0.06, 2.3], "850 to 900": [1.2, 0.043, 0.1, 0.03, 1.8], "900 to 950": [0.5, 0.02, 0.0, 0.02, 0.8], "950 to 1000": [0.2, 0.016, 0.0, 0.01, 0.4]}}, "dielectric_response": {"method": "Perturbation theory in r²SCAN+rVV10 by our DFT code, on a shifted 2×2×2 mesh, with the ions' part from the harmonic modes at Γ. One soft mode can dominate that part in a cell, so these are medians over every cell.", "known_error": "These weren't themselves checked against measurements. In 356 oxide cells both constants were a median 2% above those of a method in VASP, whose static constant erred by about 25% against measured oxides. That one was 1.6 to 1.8 times too high for five of nine films with much La or Zr, and only 0.4 to 0.6 of the four highest measured constants, those of Nb₂O₅, SrTa₂O₆, LaLuO₃ and a bismuth borate.", "electronic_dielectric_constant": 4.17, "static_dielectric_constant": 14.8, "mean_born_charges_e": {"Ge": 3.64, "O": -2.03, "Sn": 4.18}}, "run_times": ["r²SCAN+rVV10 relaxation, perturbation theory with a field and Allen–Feldman sums in our DFT code, 6 runs (99 to 102 atoms): 590 to 731 s each on 16 vCPUs (AMD EPYC)."]}